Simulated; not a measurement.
{"formula": "ZrO2", "space_group": "P2_1/c", "property": "point defect", "of": {"defect": "interstitial H"}, "method": {"name": "r²SCAN supercell at one k-point, searched from several starting structures in PBEsol, corrected for its size, and set against HSE06's band edges", "program": "VASP 6.6.1, with our DFT code for the band edges and the permittivity, and pydefect 0.10.1 for the correction", "known_error": "Hydrogen's levels were 0.07 eV from measured ones on average in eight semiconductors, though in wide gaps it came out deep where a shallow state is also seen; formation energies were 0.5 eV off for Schottky and Frenkel pairs, nearly all in halides, and a like calculation of neutral oxygen vacancies was 0.8 eV off."}, "notes": ["Charges from +1 to −1 were calculated, in a supercell of 72 atoms whose images lie 9.6 Å apart. There, at one mean-value k-point, away from Γ, VASP relaxed 13 defect structures with PBEsol, and then, with r²SCAN, the best at each charge that the defect held. A relaxation stops, often at its first step in the second functional, once it is predicted to gain under 4 meV more in the first or 8 meV in the second, and that gain is counted. One that runs out of steps may have up to 50 meV left. The size correction (after Kumagai and Oba) uses a static permittivity of 17 to 23 by axis.", "Only its likeliest places were calculated, so a lower one may have been missed. Only the nearest neighbours are listed, so longer bonds may be left out. HSE06 often makes so wide a gap too narrow, by a few tenths of an eV or, in the widest, by over 2 eV, so levels may lie further from one edge or both than is given, and one just inside the true gap may be missed. The edges' error also passes into the formation energies of charged states, and of those with a shallow or localised carrier.", "The remaining notes are on the crystal's structure and ground state.", "The gap in r²SCAN is typically 20 to 30% too narrow, by our tests."], "caution": "Some of these results are doubtful; see the notes after them.", "structure": {"cell": {"a": 5.154, "b": 5.226, "c": 5.331, "beta": 99.41}, "sites": [["Zr", "4e", 0.2239, 0.0421, 0.2903], ["O", "4e", 0.0503, 0.7573, 0.0222], ["O", "4e", 0.4311, 0.1671, 0.6554]], "relaxed_in": "r²SCAN", "starting_structure": "a calculated one from the Open Quantum Materials Database"}, "values": {"host_band_gap_eV": 5.21, "stable_charges": [1, -1], "transition_levels": [{"charges": "+1/-1", "above_valence_band_eV": 3.91, "below_conduction_band_eV": 1.3}], "formation_energy_with_fermi_level_at_valence_band_top_eV": {"+1": -1.91, "-1": 5.9}, "formation_energy_with_fermi_level_in_mid_gap_eV": 0.7, "growth_for_these_energies": {"favours_the_defect": "most", "chemical_potentials_from_elements_at_0_K_eV": {"H": -0.71}, "in_equilibrium_with": ["H₂ gas at 1000 K and 1 bar"]}}, "ground_state": {"method": "r²SCAN", "program": "our DFT code", "energy_above_hull_meV_per_atom": 0, "magnetic_order": "none"}, "notes_on_the_results": {"notes": ["Aligned by the mean electrostatic potential, HSE06's valence-band top lies 0.70 eV below r²SCAN's, and its conduction-band bottom 0.36 eV above r²SCAN's, whose gap is 4.15 eV with the supercell's settings. Unless it is said below, a deep level stays put while those edges move, so its depth changes by that edge's shift.", "The level (+1/−1) takes more than one electron at once (negative U), and there the charge 0 lies 0.84 eV higher with its electron self-trapped (and its self-interaction taken out).", "At a charge of +1, it has 1 O at 0.98 Å. At a charge of −1, it has 3 Zr at 2.01 to 2.36 Å and 4 O at 2.14 to 2.30 Å.", "These further numbers aren't settled. The distortion that traps the electron costs 0.68 eV, so that its light would peak at 4.07 eV.", "With the Fermi level at the valence-band top, the formation energy is 2.84 eV at a charge of 0. By these runs that charge is never stable.", "H₂ is taken as no richer than at 1000 K and 1 bar, and all else is at 0 K. Steam and hydrogen's other gaseous compounds are counted only as solids at 0 K, so in a crystal that hydrogen reduces easily the true formation energy is higher. With the Fermi level less than 1.91 eV above the valence-band top its energy is below zero, so it would form until it had pushed the Fermi level back.", "The remaining notes are on the crystal's structure and ground state.", "The crystal's relaxation moved far from the starting structure."]}, "run_times": {"this_property": ["Our DFT code, r²SCAN single point (12 atoms, 72 k-points): 22 s on 4 vCPUs (Intel Xeon).", "Our DFT code, HSE06 single point with band energies (12 atoms, 40 k-points, bands at 3 k-points): 31 s on 16 vCPUs (AMD EPYC).", "Our DFT code, r²SCAN single point with band energies (12 atoms, 126 k-points, bands at 4 k-points): 12 s on 4 vCPUs (Intel Xeon).", "Our DFT code, r²SCAN DFPT Γ-point phonons, permittivity and Born charges with their ground state (12 atoms, 72 k-points, further k-points of its own for the field's response): 23 s on 16 vCPUs (AMD EPYC).", "pydefect, finite-size charge corrections, 21 runs: 2 to 4 s each on 4 vCPUs (AMD EPYC), summing to 64 s.", "Its runs, timed or not, include those on the perfect crystal, and any on an element, but not those behind its hull of competing phases."]}}